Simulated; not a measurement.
{"formula": "NiMn2Se4", "space_group": "C2/m", "property": "relaxed structure and formation energy", "method": {"name": "r²SCAN", "program": "dft", "known_error": "On magnetic metals in our tests, it missed measured formation enthalpies by 0.08 eV per atom and volumes by 2% on average. Its competing phases and elements may have used any of our builds. Put on one zero, their energies agreed within 0.13 meV per atom in nine of ten, but about one magnetic run in fifty ended in another state."}, "notes": ["A learned potential took the relaxation's first steps, and DFT finished it. No distortion of lower symmetry was looked for, except any that an order of spins or orbitals brings, so the crystal may be unstable against one.", "The hull is built from a list of measured and predicted phases of these elements, in the same method. Most of those were relaxed by a learned potential and then loosely by DFT, which in a few left the potential's cell as it was.", "In our tests the cohesive energies of 22 transition metals missed by 0.4 eV per atom on average, and a compound carries its elements' errors in proportion.", "The states at the Fermi level are averaged over about 0.1 eV.", "A label such as Se1 counts that element's sites, in the structure's order.", "Without a U, r²SCAN can turn an insulating sulfide or selenide with moments into a metal, as r²SCAN did GaV₄S₈ in our tests, though most such metals had no gap in HSE06 either.", "r²SCAN can give a metal moments that are too large, or that the real one lacks, and can choose the wrong order."], "structure": {"cell": {"a": 12.894, "b": 3.668, "c": 6.366, "beta": 117.73}, "sites": [["Ni", "2a", 0, 0, 0], ["Mn", "4i", 0.2603, 0, 0.2777], ["Se", "4i", 0.1146, 0, 0.4474], ["Se", "4i", 0.3709, 0, 0.0267]], "relaxed_in": "r²SCAN", "before_relaxation": {"source": "a calculated one from the Alexandria database", "space_group": "C2/m", "cell": {"a": 12.757, "b": 3.651, "c": 6.266, "beta": 118.51}, "sites": [["Ni", "2a", 0, 0, 0], ["Mn", "4i", 0.2561, 0, 0.2767], ["Se", "4i", 0.1144, 0, 0.4498], ["Se", "4i", 0.3698, 0, 0.0294]]}}, "values": {"formation_energy_eV_per_atom": -0.644, "energy_above_hull_meV_per_atom": 33, "cohesive_energy_eV_per_atom": 3.68, "band_gap_eV": 0.0, "states_at_fermi_level_per_eV_per_atom": 0.32, "unenhanced_sommerfeld_coefficient_mJ_per_K2_per_mol_of_atoms": 0.75, "density_g_per_cm3": 6.04, "volume_Å3_per_atom": 19.03, "magnetic_order": "ferrimagnetic", "kind_of_order_is_decided_in_this_method": true, "net_moment_μB_per_formula_unit": 6.01, "dimensions_of_bonding": 3, "is_polar": false, "nearest_neighbours_Å": {"Mn–Se": 2.53, "Ni–Se": 2.53}, "neighbours": {"Ni": "6 Se (2 at 2.53 and 4 at 2.54 Å) [NiSe₆ octahedron]", "Mn": "6 Se at 2.53 to 2.63 Å [MnSe₆ octahedron, angles 84 to 94°]", "Se1": "1 Ni at 2.53 Å and 3 Mn (2 at 2.53 and 1 at 2.57 Å)", "Se2": "2 Ni at 2.54 Å and 3 Mn (1 at 2.59 and 2 at 2.63 Å)"}, "shortest_distances_of_other_pairs_Å": {"Ni–Mn": 2.98, "Mn–Mn": 3.48, "Ni–Ni": 3.67}, "lowest_mixture_of_other_formulas": [{"formula": "MnSe", "space_group": "F-43m", "share_of_atoms": 0.571, "formation_energy_eV_per_atom": -0.94, "structure_is_from": "the Materials Project"}, {"formula": "NiSe2", "space_group": "Pa-3", "share_of_atoms": 0.429, "formation_energy_eV_per_atom": -0.325, "structure_is_from": "the Materials Project"}], "energy_above_that_mixture_meV_per_atom": 33}, "notes_on_the_results": {"notes": ["Through its 6 Se, Ni shares faces with 2 Mn, edges with 2 Ni, and corners with 12 Mn. Through its 6 Se, Mn shares a face with 1 Ni, edges with 6 Mn, and corners with 6 Ni.", "The formation energy is relative to ferromagnetic fcc Ni, antiferromagnetic δ-Mn (lower in r²SCAN than its usual form) and trigonal Se.", "Another structure of this formula, one from Alexandria in space group Fd-3m, lies 18 meV per atom below the crystal. That structure has a formation energy of −0.662 eV per atom and 20.0 Å³ per atom, and is listed with 14 atoms in its primitive cell. On its own mesh of k-points, that structure's gap is zero in r²SCAN (a full calculation may find another magnetic order, and a gap that differs by about 1 eV).", "The MnSe in the mixture lies 40 meV per atom below its usual form, which is in space group Fm-3m (COD 1541251)."]}, "run_times": {"relaxation_and_ground_state": ["The learned potential PET-OMat, first guess at the structure, which DFT may not use (7 atoms): 7 s on 4 vCPUs (Intel Xeon).", "r²SCAN single point (7 atoms, 80 k-points, spin-polarised): 2.8 min on 4 vCPUs (Intel Xeon).", "r²SCAN relaxation, 3 runs (spin-polarised, 6 steps): from 25 s (14 atoms, 160 k-points) to 48 s (7 atoms, 324 k-points) on 16 vCPUs, summing to 1.7 min.", "r²SCAN single point, 21 runs (spin-polarised): from 8 s (7 atoms, 324 k-points, light settings) to 28 s (14 atoms, 432 k-points) on 16 vCPUs, summing to 5.3 min.", "r²SCAN single point with band energies, 3 runs (7 atoms, 784 k-points, spin-polarised): from 13 s (bands at 69 k-points) to 25 s (bands at 464 k-points) on 16 vCPUs (AMD EPYC), summing to 57 s.", "Together these used 2.3 vCPU-hours."]}}